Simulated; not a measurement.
{"formula": "Rh6PdPt5", "space_group": "Immm", "property": "magnetic ground state among collinear orders", "method": {"name": "r²SCAN", "program": "dft", "known_error": "On metals with no moment on V to Ni or in an f shell in our tests, it told rightly whether a magnet has a net moment or is an antiferromagnet in 4 of 7, gave moments to 7 of 18 that have no magnetic order, and made weak magnets' moments several times too large. Its competing phases and elements may have used any of our builds. Put on one zero, their energies agreed within 0.13 meV per atom in nine of ten, but about one magnetic run in fifty ended in another state."}, "notes": ["The moments are spins alone, and a site's is that within a sphere whose radius is about 0.4 of its atom's shortest bond.", "A label such as Rh1 counts that element's sites, in the structure's order.", "The values with spin–orbit coupling rest on a further run, with no atom moved and the spins started along c. All the others leave it out.", "The polarisation is averaged over about 0.1 eV."], "caution": "Some of these results are doubtful; see the notes after them.", "values": {"magnetic_order": "ferromagnetic", "kind_of_order_is_decided_in_this_method": false, "net_moment_μB_per_formula_unit": 2.06, "magnetisation_T": 0.14, "site_moments_μB": {"Rh1": 0.2, "Rh2": 0.22, "Pd": 0.17, "Pt1": 0.15, "Pt2": 0.14, "Pt3": 0.13}, "spin_polarisation_at_fermi_level_percent": 5, "with_spin_orbit": {"net_spin_moment_μB_per_formula_unit": 0.0}, "without_it_on_the_same_k_points": {"net_spin_moment_μB_per_formula_unit": 0.8}, "list_of_orders": [{"order": "parallel spins", "energy_meV_per_magnetic_atom": 0}, {"order": "no moments", "energy_meV_per_magnetic_atom": 3.2}]}, "structure": {"cell": {"a": 3.872, "b": 7.718, "c": 11.619}, "sites": [["Rh", "4g", 0, 0.2502, 0], ["Rh", "8l", 0, 0.2501, 0.3327], ["Pd", "2b", 0, 0.5, 0.5], ["Pt", "2c", 0.5, 0.5, 0], ["Pt", "4i", 0, 0, 0.1663], ["Pt", "4j", 0.5, 0, 0.3338]], "relaxed_in": "r²SCAN", "starting_structure": "a calculated one from the Alexandria database"}, "ground_state": {"method": "r²SCAN", "program": "dft", "energy_above_hull_meV_per_atom": 29}, "notes_on_the_results": {"notes": ["By their coarse meshes of k-points, the list's energies can be several meV off.", "The magnetic order is undecided, since the lowest states are too close to rank with confidence. One of them has no moments, and the values are for another. DFT often gives a metal weak moments that the real one lacks, so this one's may not be real.", "This is the lowest state found from eight collinear starts. The list's distances and energies, per Rh or Pd or Pt atom, are from rougher runs with fewer k-points, on the structure relaxed from parallel spins. With the two compared states relaxed and with the full k-points, the best other state lies 0.3 meV per Rh or Pd or Pt atom higher.", "Its states at the Fermi level have no value with spin–orbit coupling, since the ground state and the further runs with it and without it don't all have the same net moment, which may or may not be the coupling's doing.", "The moments vanish in a run with spin–orbit coupling, so the magnetic order that is given may exist only without it."]}}